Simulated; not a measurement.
{"formula": "Ni15CuSn4", "space_group": "P4/mmm", "property": "magnetocrystalline anisotropy and orbital moments", "method": {"name": "r²SCAN with spin–orbit coupling, in the projected form, by second variation, summed by tetrahedra, without the spins' canting", "program": "dft", "known_error": "On 20 ferromagnetic metals in our tests, given their measured structures and orders, it had the measured easy direction for 16 and the anisotropy constant within a factor of two for 10, but another order can reverse its sign. r²SCAN has no unique form for spins that can tilt. On 60 random magnets with small cells, in the DFT code but with smearing, older PAW data and coarser k-meshes, the spin–orbit part in its multicollinear form, which we trust less, differed from the projected form's by a median of 21%, and had the other sign for 6."}, "notes": ["These values belong to the calculated collinear order, which may well not be the real one, and another order would have others.", "The anisotropy is for 0 K, and includes the dipolar energy. We haven't tested the orbital moments against measurements.", "An element's sites are numbered as they come in the structure.", "The remaining notes are on the crystal's structure and ground state.", "r²SCAN can give a metal moments that are too large, or that the real one lacks, and can choose the wrong order."], "caution": "Some of these results are doubtful; see the notes after them.", "values": {"anisotropy_constant_MJ_per_m3": 0.09, "anisotropy_energy_meV_per_magnetic_atom": 0.028, "easy_axis": "c", "direction_is_clear_of_the_k_point_error": false, "spin_magnetisation_T": 0.15, "orbital_moments_μB": {"spins along c": {"Ni1": 0.058, "Ni2": 0.006, "Ni3": 0.011, "Ni4": 0.0, "Ni5": 0.03, "Ni6": 0.01, "Cu": 0.004, "Sn1": 0.002}, "spins along a": {"Ni1": 0.052, "Ni2": 0.003, "Ni3": 0.015, "Ni4": 0.005, "Ni5": 0.029, "Ni6": 0.006, "Cu": 0.004, "Sn1": 0.002}}}, "structure": {"cell": {"a": 3.67, "c": 18.104}, "sites": [["Ni", "1a", 0, 0, 0], ["Ni", "2e", 0, 0.5, 0.5], ["Ni", "2g", 0, 0, 0.1944], ["Ni", "2g", 0, 0, 0.3978], ["Ni", "4i", 0, 0.5, 0.09], ["Ni", "4i", 0, 0.5, 0.2949], ["Cu", "1c", 0.5, 0.5, 0], ["Sn", "2h", 0.5, 0.5, 0.1914], ["Sn", "2h", 0.5, 0.5, 0.3974]], "relaxed_in": "r²SCAN", "starting_structure": "a calculated one from the Alexandria database"}, "ground_state": {"method": "r²SCAN", "program": "dft", "energy_above_hull_meV_per_atom": 30, "magnetic_order": "ferromagnetic", "kind_of_order_is_decided_in_this_method": false}, "notes_on_the_results": {"notes": ["Spin–orbit coupling is added to the collinear state by second variation. In r²SCAN the spin moments within atomic spheres are Ni1 0.74, Ni2 0.06, Ni3 0.20, Ni4 0.07, Ni5 0.45, Ni6 0.11, Cu 0.04 μB.", "The easy axis comes out as c. Spins at right angles to it, along a, cost 0.0275 meV per magnetic atom more, so K = 0.090 MJ/m³, to within about 0.062 from the k-points and how they are summed. K is too near its error, so which direction is easier isn't settled.", "In meV per magnetic atom, the energy along a less that along c is made of +0.0091 from spin–orbit coupling in second variation with smearing, +0.0206 from removing the smearing and −0.0022 from the dipolar fields between the atoms (without a sample's shape). Half the change in each element's spin–orbit energy is Ni −0.0109, Cu +0.0083, Sn +0.0098. That splits what two elements cause together equally between them, and would add up to the first part if second order were exact. The shares leave out what removing the smearing adds, so they are at best a rough guide to which element causes the anisotropy.", "Orbital moments are means over a site's atoms, projected on orthogonalised (Löwdin) atomic orbitals, in second variation, and positive where parallel to the atom's spin.", "The anisotropy field 2|K|/M would be 1.50 T and the hardness 2.23, but no field, magnetic hardness or energy product is given as a value, since K's sign isn't settled.", "The dipolar part is summed over the spin density of the run without spin–orbit coupling. It leaves out each atom's field on itself, taking an atom to be all the points that lie nearest to it.", "In its projected form, r²SCAN sees the spin density only along the direction that is being tested, so a tilt of the spins away from that direction has no exchange field. Symmetry lets the spins cant when they lie along some of these directions. The projected form leaves out the energy of that canting, which can exceed the whole anisotropy, and reverse its sign.", "The finest k-mesh has 1,296 points. The directions' energies are summed on it by tetrahedra, which have no smearing but converge more slowly with the k-mesh. The density, the spin and orbital moments and the elements' shares have a Gaussian smearing of 0.1 eV. The PAW data and the cutoff, of 528 eV, are the defaults of the DFT code.", "The remaining notes are on the crystal's structure and ground state.", "The magnetic order is undecided, since the lowest states are too close to rank with confidence."]}, "run_times": {"this_property": ["r²SCAN single point (20 atoms, 162 k-points, spin-polarised): 49 s on 8 vCPUs (Intel Xeon).", "NumPy and SciPy, dipolar sum over the spin density: 8 s on 8 vCPUs (Intel Xeon).", "r²SCAN single point with force-theorem magnetic anisotropy, continued from the converged state, 2 runs (20 atoms, 162 k-points, spin-polarised): 2.3 min and 5.7 min (1,296-point k-mesh for the non-self-consistent bands) on 8 vCPUs (Intel Xeon).", "Together these used 72 vCPU-minutes."]}}